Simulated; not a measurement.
{"formula": "Ag3Zn3Ga2", "space_group": "C2/m", "property": "electric field gradients and quadrupole couplings", "method": {"name": "r²SCAN", "program": "dft", "known_error": "In our tests on 74 crystals, 83 quadrupole couplings of various elements lay typically 10% from the measured ones, and within 25% four times in five, though small ones can be far off."}, "notes": ["The gradients are for atoms at rest. Vzz is the tensor's principal value of largest size. A coupling is the size of eQVzz/h, for the isotope's tabulated quadrupole moment Q (Stone, IAEA, INDC(NDS)-0833, 2021). A site's number counts its element's sites in the structure's order."], "caution": "Some of these results are doubtful; see the notes after them.", "values": {"sites": {"Ag1": {"Vzz_1e21_V_per_m2": -3.86, "asymmetry": 0.38}, "Ag2": {"Vzz_1e21_V_per_m2": -4.52, "asymmetry": 0.44}, "Zn1": {"Vzz_1e21_V_per_m2": 4.21, "asymmetry": 0.2, "isotope": "67Zn", "quadrupole_coupling_size_MHz": 12.4, "highest_NQR_line_MHz": 3.7}, "Zn2": {"Vzz_1e21_V_per_m2": 3.95, "asymmetry": 0.68, "isotope": "67Zn", "quadrupole_coupling_size_MHz": 11.7, "highest_NQR_line_MHz": 3.25}, "Ga": {"Vzz_1e21_V_per_m2": -3.8, "asymmetry": 0.59, "Vzz_axis": "along its bonds to Ag and Zn", "isotope": "69Ga", "quadrupole_coupling_size_MHz": 15.7, "highest_NQR_line_MHz": 8.3}}}, "structure": {"cell": {"a": 12.055, "b": 4.656, "c": 5.05, "beta": 113.09}, "sites": [["Ag", "2a", 0, 0, 0], ["Ag", "4i", 0.1296, 0, 0.5935], ["Zn", "2d", 0, 0.5, 0.5], ["Zn", "4i", 0.3786, 0, 0.8312], ["Ga", "4i", 0.2489, 0, 0.1858]], "relaxed_in": "r²SCAN", "starting_structure": "a calculated one from the Alexandria database"}, "ground_state": {"method": "r²SCAN", "program": "dft", "energy_above_hull_meV_per_atom": 87, "magnetic_order": "none"}, "notes_on_the_results": {"notes": ["By Löwdin's projections, Ga's p orbital along the axis of Vzz holds 1.07 electrons, and the two across it 0.86 each on average. These counts move charge from anions to cations, so they compare only between sites with like neighbours, and to about 0.03 electron. In our tests such counts followed large changes of a gradient, but not always those of about 10%.", "At Ag1, Ag2, Zn1 and Zn2, a coarser mesh of k-points may change the gradient by up to a quarter, or by 0.04 × 10²¹ V/m² where it is small."]}, "run_times": {"this_property": ["r²SCAN single point with electric field gradients, 2 runs (8 atoms): 31 s (1,620 k-points) and 68 s (3,072 k-points) on 16 vCPUs (Intel Xeon).", "r²SCAN single point (8 atoms, 768 k-points): 8 s on 16 vCPUs (AMD EPYC).", "Together these used 29 vCPU-minutes."]}}